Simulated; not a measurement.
{"material": "amorphous SiO₂/largely crystalline HfO₂ with an oxide layer of 50% Al and 50% Be, at 3.6×10¹⁴ cations/cm²", "family": "thinner and thicker dipole layers between amorphous silica and largely crystalline hafnia", "design": {"dopant": "Be", "codopant": "Al", "share": 50, "cations": 4}, "added_cations_1e14_per_cm2": {"Al": 1.81, "Be": 1.81}, "method": "Learned potentials made this structure. NEP89 quenched the two films, and PET-MAD relaxed them, and then, with every mass set to 25 u, melted the middle of the stack at 5000 K, held it at 3200 K for 4.5 ps, cooled it to 1400 K in 9 ps and then to 100 K, and relaxed it. r²SCAN at 500 eV (PAW, Γ point, dipole correction) then relaxed it for up to 12 steps, towards 0.12 eV/Å. Atoms tagged 0 stayed where the potentials put them, and those tagged 2 moved as one body. The undoped stacks' and crystalline oxides' values were calculated beforehand in the DFT code, with the same PAW files. A threshold shift is the vacuum step of a blank, which is the same stack with a layer of HfO₂, less this stack's. The blank's layer has as many cations as this one. What HSE06 adds to the blank is taken from a blank with eight. No cell was tested for whether bonds still join the silica to the hafnia.", "check_against_measurements": "At this dose the method failed its check. With La, Al and Y, mean shifts from the blank were 0.165 V off, where predicting no shift gives 0.166, though the three came out in the measured order. From the stack with no layer, which wasn't the check's zero, they were 0.05 V off. The measured values were interpolated or scaled from other doses, and the other elements and quantities are unchecked at this one. Measured with Al alone, in other stacks: +40 mV for each 10¹⁴/cm² (Suarez-Segovia et al., IEEE Electron Device Letters), and +0.12 V for 0.56 nm of its oxide (Zheng et al., IEEE Transactions on Electron Devices, 2022). No measured shift was compared for Be.", "limits": "There is no silicon channel, gate metal or fixed charge, and the layer was put at the interface by hand. The potentials have no explicit long-range electrostatics. PET-MAD's energies favour large dipoles more than r²SCAN's do, so it probably exaggerates differences between layers. The slab's free faces can set its gap. The melt's height is fixed by an assumed volume for each oxide, which the added thickness mostly repeats.", "note": "This is one small glass. Its step scatters from glass to glass by 0.6 to 1.2 V, depending on the layer, so only the mean of many is a prediction. A state's shares are as the DFT code divides it among the atoms, and another division would give other shares.", "zero_of_the_shifts": "The blank only adds HfO₂ to HfO₂, which should shift nothing, yet its vacuum step lies 0.21 ± 0.05 V from that of the stack with no layer, for an unknown cause. So the zero of these shifts is unsure by about that much, and those from the blank were mostly more negative than the measured ones.", "threshold_shift_of_all_cells_V": {"mean": 0.135, "standard_error": 0.071, "cells": 126, "mean_from_the_stack_with_no_layer": 0.341}, "r2SCAN": {"vacuum_step_hafnia_less_silica_eV": -2.269, "slab_gap_eV": 3.659, "highest_filled_state_shares": {"O": 0.94, "Si": 0.02, "Hf": 0.02, "Be": 0.0, "Al": 0.02}, "lowest_empty_state_shares": {"O": 0.37, "Si": 0.0, "Hf": 0.63, "Be": 0.0, "Al": 0.0}, "threshold_shift_V": 0.598, "largest_force_left_eV_per_angstrom": 0.101, "dopants": {"Al": {"effective_coordination_number": 4.28, "oxygen_bond_angstrom": 1.799, "share_of_its_oxygens_on_Si": 0.22, "share_of_its_oxygens_on_Hf": 0.78}, "Be": {"effective_coordination_number": 2.85, "oxygen_bond_angstrom": 1.543, "share_of_its_oxygens_on_Si": 0.17, "share_of_its_oxygens_on_Hf": 1.0}}, "Si_O_Si_bridges": 42, "oxygens_on_one_Si": 12, "O_O_bonds": 0}, "structure_from_the_learned_potentials": {"cell_angstrom": [10.5, 10.5, 27.0], "elements": "O Si O O O O O O O O O O O Si Si Si O O Si Si O O O O Si Si O Si Si O Si O Si O O O O Si O Si Si O O O Si O O O O O Si O O O O O O O Si O Si O Si O O Si Si Si Si O O O Hf O O Hf Hf O O O O O O O O O O O O Hf O O O Hf O Hf O O O O O O Hf O Hf O O Hf Hf Hf O O Hf O O O Hf Hf O O O O Hf O Hf Hf O Hf O Hf O Hf O O Hf Hf O O O Hf O O O Hf O Be O O O Al O Be Al", "tags": "011001110001000011001101111100011001001110000010100101100001111000110011111211222221112122211112112122211122112122221122112121221122211222111212111111111", "positions_angstrom": [[9.02, 7.674, 5.935], [8.634, 9.036, 11.945], [3.159, 7.195, 10.648], [6.569, 7.898, 8.545], [5.704, 0.952, 7.587], [1.208, 7.14, 15.814], [9.408, 8.151, 13.027], [2.405, 1.554, 9.912], [7.184, 9.766, 5.998], [5.627, 4.313, 5.369], [6.888, 3.154, 7.254], [2.265, 2.037, 12.604], [9.786, 10.264, 5.895], [10.114, 6.482, 6.273], [3.222, 9.884, 6.216], [6.782, 3.162, 5.626], [6.741, 2.074, 14.375], [0.794, 4.803, 14.615], [4.653, 4.762, 6.635], [9.652, 3.538, 5.91], [5.598, 6.27, 10.225], [0.785, 6.678, 10.404], [3.261, 10.345, 7.767], [5.907, 2.673, 9.636], [6.355, 2.311, 11.158], [1.942, 7.661, 9.698], [1.811, 9.319, 9.602], [1.892, 5.639, 15.38], [9.175, 4.836, 8.532], [6.327, 1.685, 5.135], [5.993, 0.391, 6.063], [7.007, 10.172, 9.821], [6.109, 9.964, 11.171], [0.166, 2.249, 5.768], [3.303, 5.57, 6.21], [9.366, 10.479, 12.0], [5.41, 5.811, 7.601], [2.508, 6.942, 6.627], [7.068, 9.32, 12.331], [5.928, 3.378, 13.812], [7.731, 8.86, 9.204], [2.224, 7.022, 8.22], [3.272, 8.268, 6.135], [9.987, 6.098, 7.865], [8.67, 9.215, 6.426], [1.891, 0.118, 5.594], [8.592, 8.291, 10.481], [4.352, 3.371, 7.472], [7.976, 2.154, 11.38], [10.084, 5.055, 5.463], [0.534, 0.724, 6.298], [9.887, 4.452, 9.881], [1.067, 7.062, 5.916], [2.841, 8.65, 14.028], [5.827, 3.423, 12.164], [8.748, 9.251, 8.047], [8.274, 3.358, 5.054], [9.363, 3.619, 7.493], [5.638, 2.512, 8.06], [5.59, 0.923, 11.563], [9.365, 1.584, 12.001], [4.981, 7.028, 12.6], [0.441, 5.143, 10.896], [4.597, 10.316, 5.495], [0.81, 0.624, 7.927], [6.348, 6.304, 8.801], [1.679, 2.433, 11.157], [4.687, 7.326, 11.066], [2.168, 0.381, 8.817], [7.698, 5.417, 8.796], [9.646, 2.178, 13.567], [1.707, 4.066, 10.925], [10.353, 1.314, 15.481], [0.238, 3.413, 18.293], [7.288, 8.889, 18.278], [1.961, 0.808, 21.513], [10.002, 7.902, 14.848], [10.333, 6.165, 17.984], [3.71, 7.207, 21.945], [3.71, 10.014, 21.886], [7.209, 10.016, 21.893], [7.212, 1.957, 21.944], [3.71, 4.765, 21.891], [8.557, 0.75, 16.356], [7.313, 3.416, 18.263], [2.894, 8.913, 17.733], [8.95, 4.811, 19.937], [2.789, 1.049, 17.721], [8.959, 7.532, 20.13], [8.959, 0.81, 21.516], [5.459, 10.059, 19.932], [7.214, 4.541, 13.915], [3.813, 3.583, 18.287], [4.155, 10.452, 16.6], [0.574, 10.06, 14.784], [1.96, 6.059, 21.518], [10.102, 5.058, 12.289], [5.704, 1.004, 16.984], [8.949, 10.06, 19.932], [8.783, 8.528, 16.202], [7.208, 4.767, 21.899], [5.459, 4.811, 19.937], [5.461, 0.81, 21.517], [1.625, 2.456, 15.576], [6.448, 7.594, 16.909], [3.222, 0.542, 14.897], [3.71, 1.955, 21.944], [0.211, 3.396, 20.418], [2.046, 2.979, 17.538], [1.55, 6.933, 17.884], [1.958, 4.807, 19.935], [5.079, 8.83, 15.919], [3.712, 8.645, 20.415], [1.961, 2.28, 20.126], [5.46, 7.532, 20.132], [1.958, 10.056, 19.93], [4.368, 7.499, 14.366], [9.025, 4.644, 17.756], [0.208, 10.014, 21.883], [0.211, 7.207, 21.944], [0.347, 8.761, 18.295], [9.071, 3.425, 16.013], [0.211, 8.644, 20.414], [0.109, 2.018, 11.093], [7.21, 3.4, 20.421], [9.027, 9.813, 17.722], [7.212, 7.208, 21.946], [3.711, 3.396, 20.417], [2.135, 5.111, 16.926], [7.059, 2.255, 16.313], [0.212, 1.956, 21.943], [8.959, 6.061, 21.521], [5.463, 2.282, 20.132], [8.928, 6.15, 14.834], [9.446, 4.341, 13.988], [5.461, 6.06, 21.522], [8.96, 2.284, 20.13], [0.209, 4.765, 21.889], [4.347, 3.216, 14.202], [5.522, 4.722, 17.79], [7.416, 5.894, 17.527], [1.96, 7.53, 20.128], [0.285, 0.592, 17.404], [7.21, 8.649, 20.418], [5.89, 3.877, 16.096], [2.16, 9.902, 14.426], [6.351, 6.905, 15.018], [4.858, 6.553, 17.495], [4.967, 8.914, 10.808], [1.667, 10.184, 18.131], [3.3, 5.89, 14.711], [7.362, 5.92, 14.568], [2.971, 2.191, 14.184]]}, "structure_after_r2SCAN": {"cell_angstrom": [10.5, 10.5, 27.0], "elements": "O Si O O O O O O O O O O O Si Si Si O O Si Si O O O O Si Si O Si Si O Si O Si O O O O Si O Si Si O O O Si O O O O O Si O O O O O O O Si O Si O Si O O Si Si Si Si O O O Hf O O Hf Hf O O O O O O O O O O O O Hf O O O Hf O Hf O O O O O O Hf O Hf O O Hf Hf Hf O O Hf O O O Hf Hf O O O O Hf O Hf Hf O Hf O Hf O Hf O O Hf Hf O O O Hf O O O Hf O Be O O O Al O Be Al", "tags": "011001110001000011001101111100011001001110000010100101100001111000110011111211222221112122211112112122211122112122221122112121221122211222111212111111111", "positions_angstrom": [[9.02, 7.674, 5.935], [8.617, 9.071, 11.911], [3.162, 7.219, 10.638], [6.569, 7.898, 8.545], [5.704, 0.952, 7.587], [1.232, 7.143, 15.736], [9.39, 8.183, 12.99], [2.416, 1.573, 9.888], [7.184, 9.766, 5.998], [5.627, 4.313, 5.369], [6.888, 3.154, 7.254], [2.251, 2.07, 12.559], [9.786, 10.264, 5.895], [10.114, 6.482, 6.273], [3.222, 9.884, 6.216], [6.782, 3.162, 5.626], [6.779, 2.115, 14.31], [0.829, 4.789, 14.57], [4.653, 4.762, 6.635], [9.652, 3.538, 5.91], [5.597, 6.281, 10.223], [0.789, 6.708, 10.394], [3.261, 10.345, 7.767], [5.903, 2.699, 9.633], [6.349, 2.348, 11.154], [1.948, 7.682, 9.685], [1.816, 9.338, 9.606], [1.921, 5.647, 15.314], [9.175, 4.836, 8.532], [6.327, 1.685, 5.135], [5.993, 0.391, 6.063], [7.002, 10.195, 9.808], [6.102, 10.005, 11.156], [0.166, 2.249, 5.768], [3.303, 5.57, 6.21], [9.382, 10.498, 11.922], [5.41, 5.811, 7.601], [2.508, 6.942, 6.627], [7.069, 9.39, 12.328], [5.951, 3.436, 13.798], [7.714, 8.874, 9.191], [2.224, 7.022, 8.22], [3.272, 8.268, 6.135], [9.987, 6.098, 7.865], [8.67, 9.215, 6.426], [1.891, 0.118, 5.594], [8.552, 8.29, 10.475], [4.352, 3.371, 7.472], [7.973, 2.186, 11.358], [10.084, 5.055, 5.463], [0.534, 0.724, 6.298], [9.891, 4.465, 9.881], [1.067, 7.062, 5.916], [2.869, 8.647, 14.026], [5.829, 3.475, 12.148], [8.748, 9.251, 8.047], [8.274, 3.358, 5.054], [9.363, 3.619, 7.493], [5.638, 2.512, 8.06], [5.579, 0.962, 11.557], [9.369, 1.605, 11.942], [4.981, 7.048, 12.581], [0.465, 5.17, 10.86], [4.597, 10.316, 5.495], [0.81, 0.624, 7.927], [6.348, 6.304, 8.801], [1.681, 2.465, 11.105], [4.689, 7.35, 11.048], [2.168, 0.381, 8.817], [7.698, 5.417, 8.796], [9.666, 2.182, 13.509], [1.728, 4.095, 10.874], [10.381, 1.343, 15.397], [0.254, 3.456, 18.2], [7.315, 8.952, 18.184], [1.98, 0.871, 21.404], [10.051, 7.95, 14.778], [10.37, 6.207, 17.929], [3.729, 7.27, 21.835], [3.729, 10.077, 21.776], [7.228, 10.079, 21.784], [7.231, 2.02, 21.834], [3.73, 4.828, 21.781], [8.583, 0.789, 16.275], [7.334, 3.461, 18.155], [2.927, 8.934, 17.66], [8.97, 4.874, 19.828], [2.821, 1.073, 17.627], [8.978, 7.595, 20.02], [8.979, 0.873, 21.406], [5.478, 10.122, 19.822], [7.26, 4.593, 13.846], [3.846, 3.624, 18.178], [4.185, 10.484, 16.498], [0.602, 10.074, 14.723], [1.98, 6.122, 21.408], [10.145, 5.096, 12.263], [5.702, 1.078, 16.894], [8.969, 10.123, 19.822], [8.817, 8.563, 16.122], [7.228, 4.83, 21.789], [5.479, 4.874, 19.827], [5.481, 0.872, 21.407], [1.65, 2.473, 15.509], [6.524, 7.65, 16.798], [3.239, 0.562, 14.805], [3.729, 2.018, 21.834], [0.23, 3.458, 20.308], [2.065, 3.002, 17.466], [1.591, 6.961, 17.806], [1.977, 4.87, 19.825], [5.141, 8.881, 15.85], [3.732, 8.708, 20.305], [1.98, 2.343, 20.016], [5.48, 7.595, 20.022], [1.977, 10.118, 19.821], [4.403, 7.504, 14.351], [9.055, 4.705, 17.645], [0.227, 10.077, 21.773], [0.23, 7.27, 21.834], [0.377, 8.807, 18.186], [9.116, 3.443, 15.937], [0.23, 8.707, 20.304], [0.11, 2.055, 11.038], [7.23, 3.463, 20.311], [9.057, 9.854, 17.629], [7.231, 7.271, 21.836], [3.73, 3.459, 20.308], [2.154, 5.132, 16.865], [7.1, 2.281, 16.239], [0.231, 2.018, 21.833], [8.978, 6.124, 21.411], [5.482, 2.345, 20.022], [8.996, 6.175, 14.795], [9.469, 4.362, 13.931], [5.481, 6.123, 21.412], [8.98, 2.347, 20.02], [0.228, 4.828, 21.779], [4.364, 3.228, 14.181], [5.551, 4.77, 17.667], [7.448, 5.944, 17.449], [1.98, 7.592, 20.018], [0.314, 0.642, 17.332], [7.229, 8.712, 20.308], [5.955, 3.947, 15.966], [2.186, 9.92, 14.351], [6.441, 6.978, 14.915], [4.902, 6.598, 17.342], [4.971, 8.939, 10.808], [1.699, 10.215, 18.023], [3.34, 5.884, 14.666], [7.44, 5.979, 14.468], [2.984, 2.217, 14.118]]}, "run_times": ["melt and quench of 2 cells with the learned potential PET-MAD, 64 runs (153 atoms): 2,022 to 5,559 s each on 4 vCPUs (AMD EPYC, Intel Xeon).", "r²SCAN relaxation, 128 runs (153 atoms): 87 to 717 s each on 16 vCPUs (AMD EPYC, Intel Xeon).", "HSE06 single point, 4 runs (153 atoms): 352 to 826 s each on 16 vCPUs (AMD EPYC, Intel Xeon)."]}